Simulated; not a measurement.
{"formula": "Sr4ZnSi3", "space_group": "Pmm2", "property": "optical response and colour of a metal", "method": {"name": "r²SCAN", "program": "dft", "known_error": "In our tests on 21 metals, its reflectance near 633 nm missed the measured one by 4 percentage points in the median, but by 19 to 28 in copper, TiN and AuAl₂, and in an earlier test by 38 in VN."}, "notes": ["The spectrum is that of independent particles, without local fields or spin–orbit coupling. The free electrons' damping isn't calculated, but taken as 0.1 eV. The transitions between bands are smeared by 0.1 eV, and their lifetimes, which would smooth peaks and dips, are left out.", "A reflectance is a flat surface's at normal incidence, and the colour is that of its mirror reflection in daylight. They and ε are means over polarisations. The film is free-standing and has that mean ε, and the sunlight is AM1.5G. The sphere is far smaller than the wavelength, and a value for a range is a mean over photon energy. The dip is the lowest clear local minimum from 390 to 750 nm, and its place is only rough.", "The lowest plasmon is taken as the first energy at which ε₁ rises through zero with an ε₂ under 2, or under 5 if that zero is sharp. The strongest peak of energy loss can lie far higher. Over 8 eV ε₁ often grazes zero, so the plasmon can be many eV wide, and another zero could have counted. Its energy hasn't been tested against measurement."], "structure": {"cell": {"a": 4.201, "b": 4.71, "c": 11.644}, "sites": [["Sr", "1a", 0, 0, 0], ["Sr", "1b", 0, 0.5, 0.4901], ["Sr", "1c", 0.5, 0, 0.2736], ["Sr", "1d", 0.5, 0.5, 0.7738], ["Zn", "1a", 0, 0, 0.6842], ["Si", "1b", 0, 0.5, 0.1962], ["Si", "1c", 0.5, 0, 0.5662], ["Si", "1d", 0.5, 0.5, 0.075]], "relaxed_in": "r²SCAN", "starting_structure": "a calculated one from the Alexandria database"}, "values": {"unscreened_plasma_energy_of_free_electrons_eV": 1.84, "least_unscreened_plasma_energy_over_polarisations_eV": 0.42, "polarisation_of_plasmon_and_onset": "along a", "lowest_plasmon_eV": 11.4, "interband_onset_eV": null, "reflectance_percent": {"450 nm": 39, "550 nm": 40, "633 nm": 37, "650 nm": 37}, "permittivity_at_633_nm": {"ε1": 7.3, "ε2": 9.9}, "dip_in_reflectance": {"wavelength_nm": 650, "reflectance_percent": 36}, "interband_ε2": {"0.5 eV": 17, "0.75 eV": 14, "1 eV": 17, "1.25 eV": 12, "1.5 eV": 14, "2 eV": 10, "3 eV": 11, "5 eV": 6.1}, "colour_CIELAB": {"L*": 69, "a*": -2, "b*": 0, "C*": 2}, "sunlight_absorbed_by_an_opaque_piece_percent": 59, "daylight_through_a_10_nm_film_percent": 36, "width_of_hyperbolic_range_eV": 0.0, "absorption_of_a_small_sphere_in_water_um2_per_um3": {"400 to 700 nm": 15, "700 to 1350 nm": 6.7}, "mean_interband_ε2_from_800_to_2500_nm": 14}, "ground_state": {"method": "r²SCAN", "program": "dft", "energy_above_hull_meV_per_atom": 51, "magnetic_order": "none"}, "notes_on_the_results": {"notes": ["The free electrons' plasma energy is 1.84 eV (2.4 along a, 2.1 along b and 0.4 along c). The plasmon is given for light polarised along a, where the crystal conducts best. That polarisation's ε₁ first rises through zero at 0.43 eV, but with an ε₂ of 21 that is too damped to count as a plasmon. The lowest zero that is sharp, or has little loss, is the plasmon at 11.40 eV.", "Up to 8 eV, the mean ε₂ of the transitions between bands has local peaks of 19 at 0.4 eV, 18 at 0.9 eV and 13 at 2.2 eV. For light polarised along a, the ε₂ of the transitions between bands is already over 1 at 0.3 eV, the lowest energy that is looked at, so no onset is given. A clear window, in which it stays under 1 just above the plasmon, is looked for only where the plasmon lies under 5 eV.", "At 633 nm, by axis, ε is 3.1 + 12i along a, 6.2 + 6.6i along b and 13 + 12i along c. Depending on the polarisation, it reflects 41% along a, 29% along b and 40% along c, a contrast of 12 points.", "The absorption of a small sphere of it in water has no strong, clear peak between 0.5 and 5 eV, but rises to 82 μm² per μm³ by 5 eV. The sphere's plasmon needs ε₁ near −3.5 and a small ε₂.", "From 3.10 eV to 4.72 eV, ε₁ is negative for one polarisation and positive for another, and that is the widest of several such stretches. But to count as hyperbolic it has to be larger in size than ε₂ in both, and no such range is 0.05 eV wide. Within that stretch it comes nearest at 3.75 eV, where ε is −3.5 + 8.2i along a, 3.7 + 8.7i along b and −0.52 + 6.5i along c."]}, "run_times": {"this_property": ["r²SCAN single point with independent-particle optics (8 atoms, 270 k-points, 135-point k-mesh for the optics, 116 bands, k·p interpolation between the k-points): 80 s on 4 vCPUs (AMD EPYC)."]}}